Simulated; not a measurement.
{"formula": "SrFe2As2", "space_group": "Fmm2", "property": "the optical frequencies, with the atoms that move in each", "method": {"name": "lattice dynamics at Γ, starting from the crystal as relaxed in PBE+U (U = 3.5 eV on Fe)", "program": "our DFT code", "run_in": "PBE+U", "as_run": ["Our DFT code calculated the vibrations at Γ by perturbation theory in PBE+U, for the relaxed crystal, in its magnetic order and averaged over that order's domains."], "in_general": "The harmonic frequencies at the zone centre of the primitive cell are calculated in the ground state's own method and magnetic order, for a metal or an insulator. They leave out the longitudinal shift, anharmonicity and the rest of the zone, so they can't show that a crystal is stable. Against 15 or more crystals' measurements, r²SCAN's and HSE06's highest frequency was typically 2 or 3% off, more if soft. Our DFT code gives the force constants, or VASP the forces on displaced atoms, from which our own scripts take them. The scripts impose the crystal's symmetry and the acoustic sum rule, and find the modes."}, "structure": {"cell": {"a": 5.847, "b": 13.146, "c": 5.579}, "sites": [["Sr", "4a", 0, 0, 0], ["Fe", "8b", 0.25, 0.25, 0.2341], ["As", "8c", 0, 0.1343, 0.495]], "relaxed_in": "PBE+U (U = 3.5 eV on Fe)", "starting_structure": "a measured one from the Crystallography Open Database"}, "values": {"lowest_optical_vibration_at_Γ_in_cm⁻¹": 69, "highest_vibration_at_Γ_without_the_longitudinal_shift_in_cm⁻¹": 242}, "notes_on_the_results": {"notes": ["Our DFT code calculated the vibrations at Γ by perturbation theory in PBE+U, for the relaxed crystal, in its magnetic order and averaged over that order's domains.", "Optical vibrations at Γ in cm⁻¹, each with the element that has the largest share of its kinetic energy: 69 (75% Sr), 82 (74% Sr), 86 (73% Sr), 95 (86% As), 115 (69% As), 158 (82% As), 168 (96% Fe), 197 (68% As), 203 (60% Fe), 216 (69% Fe), 217 (78% Fe), 242 (70% Fe). In a polar crystal these are the transverse frequencies.", "Each element's frequency in cm⁻¹, if one of its atoms moved in every primitive cell, all in step, with the other atoms held, as a root mean square over sites and directions: Sr 71, Fe 176 and As 145. The root mean square of all the frequencies at Γ, with the three acoustic ones as zero, is 148 cm⁻¹."]}, "run_times": {"this_calculation": ["Our DFT code, PBE+U DFPT Γ-point phonons with their ground state (10 atoms, 192 k-points, spin-polarised): 26 min on 16 vCPUs (AMD EPYC)."]}}